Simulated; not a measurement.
{"formula": "Cu2CdSiSe3S", "space_group": "Cm", "property": "point defect", "of": {"defect": "In on Cd's site"}, "method": {"name": "DD-RSH-CAM supercell at one k-point, with the atoms held where r²SCAN left them after a search in PBEsol, and corrected for its size", "program": "VASP 6.6.1, with our DFT code for the band gap and the permittivities, our DFT code for the step to the valence-band top, and pydefect 0.10.1 for the correction", "known_error": "Seventeen donors' levels were 0.19 eV from measured ones on average, but the six deeper than 0.1 eV were 0.4 off and the worst 1.7. Any check of this hybrid's levels against measurement, here or in the notes, used r²SCAN's step from the supercell's highest filled level to the valence-band top. None was repeated with the hybrid's own step, which is used here. That step is calculated in our DFT code, and is taken to be the same in VASP."}, "notes": ["Charges from +1 to −1 were calculated, in a supercell of 48 atoms whose images lie 10.4 Å apart. There, at one mean-value k-point, away from Γ, VASP relaxed eleven defect structures with PBEsol, and then, with r²SCAN, the best at each charge that the defect held. A relaxation stops, often at its first step in the second functional, once it is predicted to gain under 4 meV more in the first or 8 meV in the second, and that gain is counted. One that runs out of steps may have up to 50 meV left. The size correction (after Kumagai and Oba) uses a static permittivity of 10.1 to 11.2 by axis.", "Only the nearest neighbours are listed, so longer bonds may be left out.", "The remaining notes are on the crystal's structure and ground state.", "r²SCAN puts Cu's and Ag's filled d levels too high, so such a compound's gap is typically 0.6 to 1.1 eV too narrow, and can close."], "values": {"host_band_gap_eV": 2.19, "stable_charges": [1, -1], "further_charges_may_be_stable": true, "transition_levels": [{"charges": "+1/-1", "above_valence_band_eV": 1.81, "below_conduction_band_eV": 0.37}]}, "structure": {"cell": {"a": 7.996, "b": 8.022, "c": 6.658, "beta": 126.3}, "sites": [["Cu", "4b", 0, 0.2357, 0], ["Cd", "2a", 0.4883, 0, 0.4791], ["Si", "2a", 0.9994, 0, 0.4806], ["Se", "2a", 0.6423, 0, 0.2172], ["Se", "4b", 0.1274, 0.2235, 0.7484], ["S", "2a", 0.0897, 0, 0.2321]], "relaxed_in": "r²SCAN", "starting_structure": "a calculated one from the Open Quantum Materials Database"}, "ground_state": {"method": "r²SCAN", "program": "our DFT code", "energy_above_hull_meV_per_atom": 7, "magnetic_order": "none"}, "notes_on_the_results": {"notes": ["VASP then ran DD-RSH-CAM on three of the defect's structures and on the perfect cell, with the atoms held. Those are the states that were stable in r²SCAN or might become so, and the hybrid hasn't tested any other charge. The valence-band top is the perfect cell's highest level, moved by DD-RSH-CAM's own step from its k-point to the true top, and the gap of 2.2 eV is DD-RSH-CAM's by our DFT code. The step from the perfect cell's highest filled level to the valence-band top is 0.29 eV, by two DD-RSH-CAM runs in our DFT code on r²SCAN's structures: the perfect supercell at its one k-point, and the crystal's own cell on a k-mesh. Having only one k-point shifts that level, usually downwards through the exact exchange, and counting the step from it cancels that error. DD-RSH-CAM's share of exact exchange falls from 100% at short range to 12% at long range, which is the inverse of the crystal's electronic permittivity, and is half way between at 0.4 Å. In our tests DD-RSH-CAM gives Cu₂O its measured gap, but makes those of CuCl, CuBr and CuI 0.5 to 0.8 eV too wide.", "As the Fermi level rises through the gap, the defect's charge goes from +1 to −1. (+1/−1) lies 1.81 eV above the valence-band top and 0.37 eV below the conduction-band bottom. It takes more than one electron at once, but there the charge 0 lies 0.00 eV higher, so near that a negative U isn't shown.", "Counting from the valence-band top, the study from r²SCAN's energies, in HSE06's gap of 1.7 eV, has (+1/0) at 1.46 eV; (0/−1) at 1.55 eV. That puts (+1/0) 0.21 eV and (0/−1) 0.13 eV below HSE06's conduction-band bottom.", "At a charge of +1, it has 1 S at 2.54 Å and 3 Se at 2.62 Å, where Cd had 1 S at 2.58 Å and 3 Se at 2.65 Å. At a charge of −1, it has 1 S at 2.84 Å, 3 Se at 2.88 to 3.05 Å and 2 Cu at 3.14 to 3.34 Å, where Cd had 1 S at 2.58 Å and 3 Se at 2.65 Å, and lies 0.7 Å off the site."]}, "run_times": {"this_property": ["Our DFT code, r²SCAN DFPT permittivity and Born charges with their ground state (8 atoms, 128 k-points, 432-point k-mesh for the density and further k-points of its own for the field's response): 93 s on 16 vCPUs (AMD EPYC).", "Our DFT code, RPA@r²SCAN dielectric matrix at one q-point with its ground state (8 atoms, 4 k-points, 718 empty bands, 150 eV screening cutoff): 24 s on 16 vCPUs (Intel Xeon).", "Our DFT code, DD-RSH-CAM single point (8 atoms, 100 k-points): 99 s on 16 vCPUs (Intel Xeon).", "Our DFT code, DD-RSH-CAM's screened stand-in single point with band energies (8 atoms, 100 k-points, bands at 2 k-points): 3.3 min on 16 vCPUs (Intel Xeon).", "Our DFT code, r²SCAN single point (8 atoms, 60 k-points): 9 s on 4 vCPUs (AMD EPYC).", "Our DFT code, HSE06 single point with band energies (8 atoms, 100 k-points, bands at 2 k-points): 2.0 min on 16 vCPUs (Intel Xeon).", "Our DFT code, r²SCAN single point with band energies (8 atoms, 5×5×5 k-mesh, bands at 4 k-points): 28 s on 4 vCPUs (Intel Xeon).", "Our DFT code, r²SCAN DFPT Γ-point phonons, permittivity and Born charges with their ground state (8 atoms, 128 k-points, 432-point k-mesh for the density and further k-points of its own for the field's response): 2.2 min on 16 vCPUs (AMD EPYC).", "pydefect, finite-size charge corrections, 12 runs: 2 to 4 s each on 4 vCPUs (Intel Xeon), summing to 40 s.", "Our DFT code, DD-RSH-CAM single point of the perfect supercell for the step to the valence-band top (48 atoms, 1 k-point): 45 s on 16 vCPUs (Intel Xeon).", "Our DFT code, DD-RSH-CAM single point with band edges for the step to the valence-band top (8 atoms, 125 k-points): 53 s on 16 vCPUs (Intel Xeon).", "Its runs, timed or not, include those on the perfect crystal, and the semilocal search for the defect's structures."]}}